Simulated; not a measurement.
{"formula": "YCoGa4", "space_group": "Pmma", "property": "Bader charges", "method": {"name": "r²SCAN, with Bader's analysis of the density", "program": "our DFT code", "known_error": "In our tests on over 100 crystals, our DFT code's and VASP's mean charges of an element differed by 0.01 e in the median, and by about 0.3 e at most, in perchlorates, where our DFT code's match a calculation with all the electrons."}, "notes": ["Sites are numbered by element in the order of the structure's list, and are given only where an element's atoms differ by 0.05 e or more.", "A Bader charge is not an oxidation state: in a salt it's usually smaller, and in an alloy it also counts how the atoms share the space.", "Our own script averages the atoms' charges, and gives any maximum of the density on a bond between two like atoms of a non-metal or metalloid to those atoms.", "Electrons between the atoms, as in an electride, count as an atom's unless the density has a maximum there.", "The remaining notes are on the crystal's structure and ground state.", "r²SCAN puts the magnetic metals Cr, Fe and Co too low in energy beside many of their compounds, so one that has been made can seem unstable, most of all where that element is among its competing phases."], "caution": "The crystal's structure or ground state is in some doubt; see the notes after the results.", "values": {"mean_charges_e": {"Y": 1.6, "Co": -0.69, "Ga": -0.23}, "charges_of_unlike_sites_e": {"Ga1": 0.02, "Ga2": -0.26, "Ga3": -0.34}, "mean_basin_volumes_Å3": {"Y": 15.8, "Co": 14.2, "Ga": 17.4}}, "structure": {"cell": {"a": 7.533, "b": 3.957, "c": 6.667}, "sites": [["Y", "2e", 0.25, 0, 0.3768], ["Co", "2e", 0.25, 0, 0.8087], ["Ga", "2a", 0, 0, 0], ["Ga", "2f", 0.25, 0.5, 0.0471], ["Ga", "4j", 0.0703, 0.5, 0.6837]], "relaxed_in": "r²SCAN", "starting_structure": "a calculated one from the Alexandria database"}, "ground_state": {"method": "r²SCAN", "program": "our DFT code", "energy_above_hull_meV_per_atom": 34, "magnetic_order": "none"}, "notes_on_the_results": {"notes": ["The remaining notes are on the crystal's structure and ground state.", "Another structure of this formula, one built by analogy with a form of SmCoGa₄, in space group Cmcm, lies 16 meV per atom below the crystal."]}, "run_times": {"this_property": ["Our DFT code, r²SCAN single point with Bader charges (12 atoms, 450 k-points): 78 s on 4 vCPUs (Intel Xeon)."]}}